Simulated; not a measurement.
{"formula": "Hf4SnC2Sb", "space_group": "P-6m2", "property": "orbital make-up of the electronic states", "method": {"name": "r²SCAN, with Löwdin's projections of the states", "program": "our DFT code", "known_error": "In our tests on 61 crystals, our DFT code and VASP agreed within 0.05 eV on a centre and 1 point on a share nine times in ten, but another choice of orbitals often changes a share by 10 to 60% of itself, and typically moves a centre by 0.1 eV, or by 0.3 for an early metal's d and 0.7 for a metal's p."}, "notes": ["Our DFT code projects the states on free atoms' orbitals, made orthogonal by Löwdin's method, and our own script averages over energy, so counts and shares are approximate.", "A shell's centre is the mean energy of the middle 80% of its filled states, over all its element's atoms, and its marks are the means around their 10% and 90% points. Its count includes its share of the bonds, so a formally empty shell has one too.", "Energies are from the Fermi level, and states are counted down to −17 eV. A shell may have gaps between its marks, so its centre is a mean and needn't be a level. Weight in a distant band can pull a mark far out, and the centre too.", "Densities of states are of both spins, and are converged to about 5%, except beside narrow peaks and in dips. Those at the Fermi level are averaged over about 0.1 eV, so beside a steep edge they take in its tail.", "The rest of the states lies in shells that aren't named, such as most elements' outer s, or in no orbital, as between the atoms. Most metals' empty p shells aren't projected on, so their neighbours' counts and shares take in part of that weight.", "These states are calculated without spin–orbit coupling, which would split Hf 5d, Sb 5p and Sn 5p."], "structure": {"cell": {"a": 3.374, "c": 14.067}, "sites": [["Hf", "2g", 0, 0, 0.3398], ["Hf", "2h", "1/3", "2/3", 0.168], ["Sn", "1a", 0, 0, 0], ["C", "2i", "2/3", "1/3", 0.2537], ["Sb", "1d", "1/3", "2/3", 0.5]], "relaxed_in": "r²SCAN", "starting_structure": "a calculated one from the Open Quantum Materials Database"}, "values": {"filled_shells": {"Hf 5d": {"electrons_per_atom": 3.0, "centre_eV": null, "lower_mark_eV": null, "upper_mark_eV": -0.7}, "Sn 5s": {"electrons_per_atom": 1.4, "centre_eV": -7.82, "lower_mark_eV": -10.1, "upper_mark_eV": -3.8}, "Sn 5p": {"electrons_per_atom": 2.8, "centre_eV": -3.26, "lower_mark_eV": null, "upper_mark_eV": -1.4}, "C 2p": {"electrons_per_atom": 3.3, "centre_eV": -3.91, "lower_mark_eV": -5.6, "upper_mark_eV": -2.9}, "Sb 5s": {"electrons_per_atom": 1.5, "centre_eV": -10.21, "lower_mark_eV": -12.2, "upper_mark_eV": -5.9}, "Sb 5p": {"electrons_per_atom": 3.5, "centre_eV": -3.78, "lower_mark_eV": -7.0, "upper_mark_eV": -0.9}}, "states_at_the_fermi_level_per_eV_per_atom": 0.45, "mean_states_per_eV_per_atom_in_ranges_from_the_fermi_level": {"−1.5 to 0 eV": 0.31, "−0.3 to 0 eV": 0.37, "0 to 0.3 eV": 0.42, "0 to 1.5 eV": 0.42}, "shares_at_the_fermi_level_percent": {"Hf 5d": 60, "Sb 5p": 20, "Sn 5p": 8, "C 2p": 5, "Sn 5s": 1, "Sb 5s": 1, "the rest": 5}, "states_at_the_fermi_level_per_eV_per_atom_of_its_element": {"Hf 5d": 0.54, "Sn 5s": 0.04, "Sn 5p": 0.29, "C 2p": 0.088, "Sb 5s": 0.029, "Sb 5p": 0.72}}, "ground_state": {"method": "r²SCAN", "program": "our DFT code", "energy_above_hull_meV_per_atom": 41, "magnetic_order": "none"}, "notes_on_the_results": {"notes": ["Part of Hf 5d lies far down, among the s bands, which pull its lower mark down to −8.9 eV, and can pull its centre too, which comes out at −3.35 eV, so neither is given as a value.", "Part of Sn 5p lies far down, among the s bands, which pull its lower mark down to −7.3 eV, so that isn't given as a value.", "Within 1.5 eV of the Fermi level the density of states, per eV and atom and averaged over about 0.1 eV, is highest (0.58) at +1.35 eV. Within 1.5 eV of the Fermi level it is lowest (0.22) at −1.15 eV."]}, "run_times": {"this_property": ["Our DFT code, r²SCAN single point with density of states (8 atoms, 432 k-points, 2,420-point k-mesh for the density of states): 75 s on 4 vCPUs (AMD EPYC)."]}}